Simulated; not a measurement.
{"material": "amorphous SiO₂/largely crystalline HfO₂ with an oxide layer of 75% Ti and 25% Pm", "family": "dipole layers between amorphous silica and largely crystalline hafnia", "design": {"dopant": "Ti", "codopant": "Pm", "share": 25}, "added_cations_1e14_per_cm2": {"Pm": 1.81, "Ti": 5.44}, "method": "Learned potentials made this structure. NEP89 quenched the two films, and PET-MAD relaxed them, and then, with every mass set to 25 u, melted the middle of the stack at 5000 K, held it at 3200 K for 4.5 ps, cooled it to 1400 K in 9 ps and then to 100 K, and relaxed it. r²SCAN in our DFT code at 500 eV (PAW, Γ point, dipole correction) then relaxed it for up to 12 steps, towards 0.12 eV/Å. Atoms tagged 0 stayed where the potentials put them, and those tagged 2 moved as one body. The undoped stacks' and crystalline oxides' values were calculated beforehand in our DFT code, with the same PAW files. A threshold shift is the vacuum step of a blank, which is the same stack with a layer of HfO₂, less this stack's. The learned potential is poor for open 4f shells, so it melted La in place of Pm, and only the DFT relaxation tells the two apart. There Pm is trivalent, with its 4f electrons held in the core, so their levels are left out of the gap.", "check_against_measurements": "This method missed its check: for six elements, differences between mean shifts were 0.32 V off, where 0.25 was allowed and predicting no change gives 0.44. That supports a large change's direction, and not its size. The other quantities are unchecked. No measured shift was compared for Pm. Measured with Ti alone, in other stacks: about +0.25 V for 1 nm of its oxide (Maeng et al., Applied Physics Letters 96, 082905, 2010).", "limits": "There is no silicon channel, gate metal or fixed charge, and the layer was put at the interface by hand. The potentials have no explicit long-range electrostatics. PET-MAD's energies favour large dipoles more than r²SCAN's do, so it probably exaggerates differences between layers. The slab's free faces can set its gap. The melt's height is fixed by an assumed volume for each oxide, which the added thickness mostly repeats.", "note": "This is one small glass. Its step scatters from glass to glass by 0.6 to 1.2 V, depending on the layer, so only the mean of many is a prediction. A state's shares are as our DFT code divides it among the atoms, and another division would give other shares.", "caution": "Some of these results are doubtful; see the notes after them.", "zero_of_the_shifts": "The blank only adds HfO₂ to HfO₂, which should shift nothing, yet its vacuum step lies 0.26 ± 0.05 V from that of the stack with no layer, for an unknown cause. So the zero of these shifts is unsure by about that much, and those from the blank were mostly more negative than the measured ones. This layer's mean shift is negative from the blank and positive from the stack with no layer, so the calculation doesn't show which way it moves a threshold.", "threshold_shift_of_all_cells_V": {"mean": -0.133, "standard_error": 0.073, "cells": 127, "mean_from_the_stack_with_no_layer": 0.135}, "r2SCAN": {"vacuum_step_hafnia_less_silica_eV": -1.053, "slab_gap_eV": 3.551, "highest_filled_state_shares": {"O": 0.96, "Si": 0.0, "Hf": 0.04, "Pm": 0.0, "Ti": 0.0}, "lowest_empty_state_shares": {"O": 0.18, "Si": 0.0, "Hf": 0.02, "Pm": 0.0, "Ti": 0.79}, "threshold_shift_V": -0.336, "largest_force_left_eV_per_angstrom": 0.106, "dopants": {"Pm": {"effective_coordination_number": 4.82, "oxygen_bond_angstrom": 2.325, "share_of_its_oxygens_on_Si": 0.44, "share_of_its_oxygens_on_Hf": 0.22}, "Ti": {"effective_coordination_number": 3.91, "oxygen_bond_angstrom": 1.839, "share_of_its_oxygens_on_Si": 0.22, "share_of_its_oxygens_on_Hf": 0.52}}, "Si_O_Si_bridges": 44, "oxygens_on_one_Si": 8, "O_O_bonds": 0}, "structure_from_the_learned_potentials": {"cell_angstrom": [10.5, 10.5, 29.0], "elements": "O O O Si O O Si Si O O O O O O Si O O Si Si O O O Si O O Si Si Si Si O O O Si Si O O O O O O O O O Si O Si O O O O O O Si Si Si O Si O Si O Si O O Si O Si Si O O O O O O O Hf O O O Hf O O O Hf O O O O Hf Hf Hf O Hf Hf Hf O Hf Hf O Hf O Hf Hf O O O Hf Hf O O O O O Hf O O O Hf O O O Hf Hf O Hf O Hf Hf O O O O O O O O O Hf O O O O O O O O O O O O O O O Pm Ti O O O Ti Pm O O Ti O O Ti Ti Ti", "tags": "00101011101100111000011000001111010101111000110011001100011111110000110021212221121112122211212111211121221221111212221222212111111222112222121211111111111111111111111", "positions_angstrom": [[1.993, 1.491, 8.813], [4.124, 2.274, 7.416], [4.174, 9.351, 12.959], [9.264, 4.665, 5.892], [8.622, 8.911, 9.977], [5.684, 2.677, 5.384], [4.825, 10.319, 9.476], [3.874, 4.251, 10.908], [8.223, 0.87, 10.185], [8.797, 4.752, 7.446], [7.069, 8.633, 12.159], [0.946, 5.773, 9.71], [2.145, 7.383, 7.876], [10.11, 0.345, 8.568], [6.363, 5.572, 10.434], [10.018, 7.921, 12.301], [3.624, 3.577, 9.513], [0.971, 0.713, 7.805], [4.201, 2.12, 5.81], [4.209, 0.537, 5.448], [8.827, 8.846, 5.901], [4.739, 3.173, 11.781], [8.718, 10.289, 9.133], [0.707, 1.694, 6.523], [6.186, 9.282, 5.881], [2.077, 8.446, 6.643], [9.853, 7.606, 6.211], [4.667, 9.713, 6.269], [7.012, 5.313, 13.436], [2.903, 1.21, 12.744], [7.045, 5.185, 11.828], [6.653, 4.584, 9.179], [0.854, 7.152, 8.841], [8.664, 2.308, 10.805], [7.365, 2.613, 7.515], [4.749, 5.582, 10.694], [4.688, 10.034, 7.857], [3.533, 10.118, 10.474], [1.897, 7.001, 11.86], [0.791, 8.354, 9.952], [4.38, 10.162, 18.18], [10.065, 7.369, 7.837], [2.804, 2.816, 5.237], [7.881, 3.848, 8.433], [5.348, 1.323, 9.917], [5.81, 1.959, 11.338], [1.689, 9.894, 7.248], [1.978, 3.761, 7.514], [10.462, 5.323, 12.196], [6.957, 6.979, 9.996], [3.549, 8.567, 5.968], [7.71, 10.076, 7.904], [3.119, 10.256, 12.084], [1.296, 5.586, 11.3], [2.926, 2.761, 8.383], [8.186, 3.61, 5.218], [1.425, 3.113, 6.129], [5.953, 9.306, 9.962], [9.838, 6.525, 13.125], [1.474, 2.902, 18.023], [7.176, 8.462, 10.559], [9.823, 2.207, 11.862], [7.2, 2.725, 11.378], [0.931, 8.296, 11.564], [9.304, 6.249, 5.475], [7.235, 2.443, 5.893], [7.643, 9.903, 6.294], [7.726, 0.898, 5.602], [8.929, 3.327, 9.561], [2.422, 4.47, 11.565], [0.268, 4.088, 5.558], [0.856, 7.983, 5.66], [8.304, 4.82, 23.729], [9.377, 3.0, 18.085], [1.76, 3.068, 23.353], [0.192, 6.659, 14.514], [8.302, 1.321, 23.725], [0.289, 10.069, 21.968], [9.675, 8.318, 22.254], [4.058, 1.353, 20.186], [9.38, 1.31, 20.113], [0.287, 3.07, 21.966], [5.407, 8.414, 18.279], [6.96, 8.078, 19.491], [9.45, 4.73, 20.103], [3.012, 10.075, 21.77], [4.312, 6.542, 18.301], [1.761, 10.068, 23.355], [1.761, 6.567, 23.349], [7.012, 6.568, 23.357], [6.872, 9.869, 17.783], [2.824, 2.944, 19.746], [4.427, 8.32, 22.251], [2.868, 10.115, 19.598], [3.055, 8.32, 23.721], [8.161, 9.996, 19.508], [8.35, 6.63, 19.703], [4.528, 1.426, 16.095], [7.008, 3.068, 23.354], [3.164, 7.024, 15.433], [7.958, 3.082, 19.578], [8.028, 3.263, 15.848], [0.612, 1.319, 23.781], [2.608, 4.531, 14.31], [3.055, 4.818, 23.72], [9.675, 1.318, 22.254], [0.167, 1.288, 18.496], [5.864, 8.322, 23.782], [5.537, 3.067, 21.963], [5.821, 7.621, 16.491], [1.53, 1.223, 20.004], [0.86, 5.478, 16.642], [5.908, 1.192, 17.646], [3.013, 6.57, 21.765], [9.359, 10.377, 17.899], [5.539, 6.57, 21.967], [4.422, 1.318, 22.254], [0.614, 4.821, 23.779], [6.954, 3.878, 14.212], [8.263, 10.069, 21.77], [7.01, 10.069, 23.354], [9.673, 4.819, 22.254], [8.305, 8.318, 23.727], [5.243, 4.624, 18.305], [0.614, 8.316, 23.78], [0.204, 4.634, 18.355], [2.86, 6.751, 19.696], [9.665, 6.447, 18.175], [5.73, 6.183, 13.899], [1.848, 8.352, 19.314], [6.69, 3.175, 17.812], [8.261, 6.569, 21.771], [0.289, 6.568, 21.96], [5.863, 4.818, 23.778], [6.935, 1.291, 19.512], [4.201, 4.611, 20.098], [4.426, 4.818, 22.249], [5.861, 1.318, 23.78], [3.008, 3.064, 21.766], [3.054, 1.32, 23.729], [7.395, 1.334, 16.228], [8.259, 3.072, 21.77], [9.366, 8.384, 20.167], [5.541, 10.07, 21.961], [1.721, 5.015, 19.553], [9.704, 2.911, 15.08], [4.247, 8.384, 20.135], [8.722, 8.127, 16.19], [1.877, 0.335, 17.674], [4.97, 4.808, 16.285], [5.798, 0.955, 12.609], [8.386, 6.177, 13.702], [4.141, 2.727, 14.178], [2.835, 1.706, 16.892], [2.118, 2.089, 15.366], [1.572, 9.632, 12.177], [6.742, 9.694, 14.774], [9.486, 6.558, 16.255], [0.358, 1.497, 13.742], [4.048, 2.88, 18.098], [9.523, 10.486, 14.939], [1.854, 5.849, 15.114], [6.958, 5.042, 19.419], [8.325, 5.223, 16.323], [4.916, 6.45, 15.533], [8.257, 9.992, 15.98], [5.989, 9.68, 13.206]]}, "structure_after_r2SCAN": {"cell_angstrom": [10.5, 10.5, 29.0], "elements": "O O O Si O O Si Si O O O O O O Si O O Si Si O O O Si O O Si Si Si Si O O O Si Si O O O O O O O O O Si O Si O O O O O O Si Si Si O Si O Si O Si O O Si O Si Si O O O O O O O Hf O O O Hf O O O Hf O O O O Hf Hf Hf O Hf Hf Hf O Hf Hf O Hf O Hf Hf O O O Hf Hf O O O O O Hf O O O Hf O O O Hf Hf O Hf O Hf Hf O O O O O O O O O Hf O O O O O O O O O O O O O O O Pm Ti O O O Ti Pm O O Ti O O Ti Ti Ti", "tags": "00101011101100111000011000001111010101111000110011001100011111110000110021212221121112122211212111211121221221111212221222212111111222112222121211111111111111111111111", "positions_angstrom": [[1.993, 1.491, 8.813], [4.124, 2.274, 7.416], [4.142, 9.333, 12.948], [9.264, 4.665, 5.892], [8.614, 8.907, 9.977], [5.684, 2.677, 5.384], [4.819, 10.322, 9.478], [3.865, 4.234, 10.917], [8.215, 0.864, 10.176], [8.797, 4.752, 7.446], [7.064, 8.646, 12.158], [0.936, 5.76, 9.683], [2.145, 7.383, 7.876], [10.11, 0.345, 8.568], [6.339, 5.562, 10.414], [10.003, 7.874, 12.308], [3.642, 3.546, 9.522], [0.971, 0.713, 7.805], [4.201, 2.12, 5.81], [4.209, 0.537, 5.448], [8.827, 8.846, 5.901], [4.725, 3.164, 11.814], [8.718, 10.284, 9.132], [0.707, 1.694, 6.523], [6.186, 9.282, 5.881], [2.077, 8.446, 6.643], [9.853, 7.606, 6.211], [4.667, 9.713, 6.269], [6.993, 5.248, 13.396], [2.833, 1.18, 12.709], [7.021, 5.119, 11.788], [6.641, 4.59, 9.151], [0.854, 7.152, 8.841], [8.675, 2.283, 10.82], [7.365, 2.613, 7.515], [4.726, 5.571, 10.682], [4.688, 10.034, 7.857], [3.516, 10.107, 10.462], [1.878, 6.963, 11.844], [0.783, 8.344, 9.955], [4.394, 10.06, 18.11], [10.065, 7.369, 7.837], [2.804, 2.816, 5.237], [7.881, 3.848, 8.433], [5.348, 1.314, 9.958], [5.808, 1.95, 11.382], [1.689, 9.894, 7.248], [1.978, 3.761, 7.514], [10.432, 5.282, 12.145], [6.934, 6.977, 10.011], [3.549, 8.567, 5.968], [7.71, 10.076, 7.904], [3.086, 10.22, 12.063], [1.274, 5.554, 11.27], [2.926, 2.761, 8.383], [8.186, 3.61, 5.218], [1.425, 3.113, 6.129], [5.946, 9.304, 9.955], [9.815, 6.462, 13.104], [1.484, 2.788, 17.976], [7.165, 8.463, 10.559], [9.855, 2.137, 11.854], [7.217, 2.672, 11.434], [0.908, 8.257, 11.565], [9.304, 6.249, 5.475], [7.235, 2.443, 5.893], [7.643, 9.903, 6.294], [7.726, 0.898, 5.602], [8.906, 3.325, 9.583], [2.401, 4.444, 11.544], [0.268, 4.088, 5.558], [0.856, 7.983, 5.66], [8.29, 4.696, 23.681], [9.387, 2.883, 18.021], [1.746, 2.943, 23.305], [0.19, 6.532, 14.485], [8.288, 1.197, 23.676], [0.274, 9.944, 21.919], [9.661, 8.194, 22.206], [4.065, 1.236, 20.132], [9.384, 1.189, 20.055], [0.272, 2.946, 21.918], [5.408, 8.304, 18.21], [6.972, 7.938, 19.392], [9.453, 4.596, 20.05], [2.997, 9.951, 21.722], [4.327, 6.423, 18.276], [1.746, 9.944, 23.307], [1.747, 6.443, 23.3], [6.997, 6.444, 23.308], [6.883, 9.752, 17.714], [2.839, 2.822, 19.695], [4.412, 8.196, 22.203], [2.881, 9.998, 19.543], [3.041, 8.196, 23.673], [8.17, 9.867, 19.436], [8.351, 6.503, 19.661], [4.54, 1.359, 16.003], [6.993, 2.944, 23.305], [3.118, 6.926, 15.415], [7.966, 2.959, 19.522], [8.056, 3.172, 15.793], [0.598, 1.195, 23.733], [2.702, 4.42, 14.298], [3.041, 4.694, 23.671], [9.66, 1.194, 22.206], [0.173, 1.178, 18.45], [5.849, 8.198, 23.733], [5.522, 2.943, 21.915], [5.796, 7.516, 16.427], [1.532, 1.1, 19.957], [0.89, 5.365, 16.611], [5.924, 1.081, 17.572], [2.999, 6.446, 21.717], [9.376, 10.266, 17.836], [5.525, 6.446, 21.919], [4.408, 1.194, 22.205], [0.6, 4.697, 23.731], [6.975, 3.822, 14.181], [8.248, 9.945, 21.722], [6.996, 9.944, 23.305], [9.658, 4.695, 22.206], [8.291, 8.194, 23.679], [5.253, 4.506, 18.26], [0.6, 8.192, 23.732], [0.22, 4.516, 18.318], [2.868, 6.641, 19.65], [9.696, 6.337, 18.152], [5.704, 6.118, 13.839], [1.859, 8.241, 19.265], [6.703, 3.062, 17.759], [8.247, 6.444, 21.723], [0.275, 6.444, 21.911], [5.848, 4.694, 23.73], [6.947, 1.166, 19.435], [4.208, 4.481, 20.052], [4.412, 4.694, 22.201], [5.846, 1.194, 23.732], [2.994, 2.94, 21.718], [3.039, 1.196, 23.681], [7.451, 1.234, 16.191], [8.244, 2.948, 21.721], [9.352, 8.264, 20.116], [5.527, 9.945, 21.912], [1.733, 4.904, 19.506], [9.73, 2.841, 15.002], [4.256, 8.279, 20.08], [8.765, 8.044, 16.137], [1.901, 0.231, 17.623], [5.0, 4.723, 16.254], [5.737, 0.959, 12.668], [8.354, 6.13, 13.65], [4.052, 2.556, 14.104], [2.839, 1.597, 16.823], [2.095, 1.951, 15.29], [1.548, 9.593, 12.179], [6.728, 9.619, 14.772], [9.527, 6.471, 16.248], [0.332, 1.412, 13.724], [4.06, 2.759, 18.039], [9.539, 10.404, 14.85], [1.858, 5.719, 15.074], [6.97, 4.921, 19.37], [8.382, 5.124, 16.277], [4.882, 6.343, 15.475], [8.288, 9.9, 15.928], [5.962, 9.654, 13.214]]}, "notes_on_the_results": {"known_limit": "Where our DFT code holds a lanthanide's 4f shell in the core, it uses pslibrary's PAW files with an added f projector. That projector was set by agreement with VASP, so a repeat in VASP isn't wholly independent. "}, "run_times": ["melt and quench of 2 cells with the learned potential PET-MAD, 64 runs (167 atoms): 2,032 to 8,424 s each on 4 vCPUs (AMD EPYC, Intel Xeon).", "r²SCAN relaxation in our DFT code, 128 runs (167 atoms): 123 to 1,285 s each on 16 vCPUs (AMD EPYC, Intel Xeon).", "HSE06 single point in our DFT code, 4 runs (167 atoms): 502 to 1,219 s each on 16 vCPUs (AMD EPYC, Intel Xeon)."]}